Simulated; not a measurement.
{"formula": "KMg(NH)(NH2)", "space_group": "Pnma", "property": "dielectric response", "method": {"name": "r²SCAN perturbation theory, at 0 K", "program": "dft"}, "notes": ["Harmonic stretches of bonds to H lie several per cent above the real ones.", "Any group that turns in the real crystal, and would add to the static permittivity, is held here in one orientation.", "The indices and the reflectance, at normal incidence, hold well below the gap and above the vibrations, and the polarisability is by Clausius and Mossotti's relation. A single permittivity is a mean over directions, and the single index and the reflectance follow from the mean electronic permittivity. The principal indices are listed lowest first, and the birefringence is their spread.", "Tensors have x along a and y in the plane of a and b, and a Born tensor is that of the atom at its site's listed position, with a row for each direction of the field. An element's sites are numbered in the structure's order.", "The listed frequencies are harmonic, at Γ and transverse, with each degenerate set given once. Stability away from Γ wasn't calculated.", "The remaining notes are on the crystal's structure and ground state.", "The gap in r²SCAN is typically 20 to 30% too narrow, by our tests."], "values": {"static_permittivity": 8.53, "electronic_permittivity": 2.87, "ionic_permittivity": 5.65, "refractive_index": 1.7, "principal_refractive_indices": [1.676, 1.693, 1.717], "birefringence": 0.041, "reflectance_below_the_gap": 0.067, "electronic_polarisability_Å3_per_formula_unit": 7.73, "static_permittivity_tensor": [[11.7, 0, 0], [0, 6.84, 0], [0, 0, 7.0]], "electronic_permittivity_tensor": [[2.81, 0, 0], [0, 2.87, 0], [0, 0, 2.95]], "born_charges_e": [{"site": "K", "mean": 1.09, "tensor": [[1.15, 0, -0.18], [0, 1.06, 0], [-0.15, 0, 1.06]]}, {"site": "Mg", "mean": 1.63, "tensor": [[1.45, 0, 0.08], [0, 1.75, 0], [0.03, 0, 1.67]]}, {"site": "N1", "mean": -1.25, "tensor": [[-1.38, 0, 0.25], [0, -0.97, 0], [0.2, 0, -1.39]]}, {"site": "N2", "mean": -1.72, "tensor": [[-1.3, 0, 0.18], [0, -2.11, 0], [0.06, 0, -1.76]]}, {"site": "H1", "mean": 0.05, "tensor": [[-0.38, 0, -0.06], [0, 0.26, 0], [0.03, 0, 0.27]]}, {"site": "H2", "mean": 0.1, "tensor": [[0.23, 0.13, -0.13], [0.12, 0, 0.19], [-0.14, 0.21, 0.07]]}], "infrared_active_frequencies_cm-1": [70, 92, 102, 116, 122, 144, 158, 159, 178, 191, 273, 367, 390, 399, 441, 451, 472, 497, 498, 532, 563, 575, 651, 679, 1597, 1600, 3425, 3426, 3453, 3454, 3511], "permittivity_that_each_adds": [1.5, 0.29, 0.01, 0.61, 0.0, 0.18, 0.58, 1.08, 0.0, 0.03, 0.02, 0.08, 0.01, 0.0, 0.26, 0.12, 0.27, 0.39, 0.1, 0.01, 0.0, 0.05, 0.04, 0.0, 0.0, 0.0, 0.0, 0.0, 0.0, 0.0, 0.0], "other_optical_frequencies_cm-1": [34, 78, 80, 81, 87, 103, 122, 125, 140, 144, 147, 147, 171, 208, 214, 230, 234, 265, 299, 299, 305, 314, 351, 360, 367, 391, 392, 484, 489, 492, 492, 497, 498, 528, 551, 552, 576, 633, 633, 669, 683, 1593, 1593, 3426, 3426, 3454, 3455, 3511, 3513, 3513], "highest_polar_longitudinal_frequency_cm-1": 3511}, "structure": {"cell": {"a": 9.433, "b": 3.649, "c": 9.788}, "sites": [["K", "4c", 0.2372, 0.25, 0.1713], ["Mg", "4c", 0.4617, 0.25, 0.896], ["N", "4c", 0.0068, 0.25, 0.8106], ["N", "4c", 0.1245, 0.25, 0.4586], ["H", "4c", 0.2328, 0.25, 0.4602], ["H", "8d", 0.0428, 0.0328, 0.8657]], "relaxed_in": "r²SCAN", "starting_structure": "a measured one, of the deuterated compound, from the Crystallography Open Database"}, "ground_state": {"method": "r²SCAN", "program": "dft", "energy_above_hull_meV_per_atom": 0, "magnetic_order": "none"}, "notes_on_the_results": {"notes": ["Of the 5.65 that the ions add to the mean permittivity, 1.50 comes from the vibration at 70 cm⁻¹ (kinetic energy 79% K), 1.08 from that at 159 cm⁻¹ (51% K and 45% N) and 0.61 from that at 116 cm⁻¹ (50% K, 29% Mg and 17% N). The polar vibrations' mean frequency, weighted by what each adds and taken over inverse squares, is 110 cm⁻¹.", "The lowest optical vibration's kinetic energy is 82% K and 11% N, and the highest one's 92% H.", "The structure's symmetry forbids piezoelectricity."], "on_the_method": {"known_error": "In our tests against measurements, in r²SCAN, electronic permittivities of main-group and closed-shell compounds were typically 4% too high (65 crystals), and static ones under 20 were 4% off (85, mostly measured at room temperature), but no tested crystal was molecular or hydrogen-bonded."}}, "run_times": {"this_property": ["r²SCAN DFPT Γ-point phonons, permittivity and Born charges with their ground state (28 atoms, 40 k-points, further k-points of its own for the field's response): 40 s on 16 vCPUs (AMD EPYC)."]}}